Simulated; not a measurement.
{"material": "amorphous Al₈₁Hf₁₄Zr₅ oxide", "family": "amorphous high-κ oxides", "design": {"base": "Al", "second": "Hf", "second_percent": 14, "third": "Zr", "third_percent": 5, "fourth": null, "fourth_percent": 0, "nitrogen": 0}, "nominal_atomic_percent": {"Al": 31.21, "Hf": 5.39, "O": 61.46, "Zr": 1.93}, "method": "One cell of this glass, which learned potentials quenched from the melt and DFT then relaxed. One cell's values scatter about the glass's. Springs kept the hot anions from pairing. So fast a quench leaves more disorder than a real glass has, and the composition may really crystallise or unmix. VASP then calculated the cells in r²SCAN+rVV10 at one k-point, without spin. A cell counts as relaxed if no force is over 0.15 eV/Å. A learned potential proposes how the ions follow a strain or a field, and directions in which it slides are pinned. That can leave one cell's modulus a fifth too high. The moduli are Voigt's averages, an upper bound. Neighbours are counted within 1.32 times the cation's usual distance to its three nearest anions, and their means are over the cations. The mean bond length averages each kind of bond's median. The formation energy is from the elements' crystals and molecules, whose runs had their own cutoff and k-meshes, with no correction. The electrons' responses are plain r²SCAN's. The spectrum is of independent electrons on a finer mesh, with the empty bands raised by HSE06's shift. Tauc's line is fitted where α is 30,000 to 200,000 per cm, and no gap is given where it ends well below the cells' lowest transitions. The index is at 633 nm, from ε∞ in a finite field, with that spectrum's dispersion.", "check_against_measurements": {"summary": "Against measurements on dense films and bulk glasses of oxides and oxynitrides, this method's mean error, and its root-mean-square error in a change, were: density 1% low and 5% (45 cases); Young's modulus 18% low and 21% (29 cases); index 1% high and 3% (34 cases); dielectric constant κ 3% low and 37% (76 cases); Tauc gap 13% low and 23% (31 cases, and 1 with no value). Over amorphous materials of all sorts, they were 1% high and 2% for 50 bond lengths, and 1% high and 13% for 53 coordination numbers. No formation energy or thermal conductivity was compared.", "properties": {"density": {"bar": "met", "least_change_taken_as_resolved": "12%"}, "Young's modulus": {"bar": "missed, with an error in a change of 21% (23% among films), against a bar of 11% and 64% for predicting no change", "least_change_taken_as_resolved": "26%"}, "refractive index": {"bar": "missed, with an error in a change of 4.1% among films, against a bar of 3.5% and 19% for predicting no change", "least_change_taken_as_resolved": "7%"}, "dielectric constant κ": {"bar": "missed, with an error in a change of 37% (45% among films), against a bar of 15% and 90% for predicting no change", "least_change_taken_as_resolved": "57%"}, "Tauc gap": {"bar": "missed, with an error in a change of 23%, against a bar of 9% and 39% for predicting no change", "least_change_taken_as_resolved": "26%"}, "mean bond length": {"bar": "missed, with an error in a change of 2.7% among films, against a bar of 2% and 22% for predicting no change", "least_change_taken_as_resolved": "4%"}, "mean coordination number": {"bar": "missed, with an error in a change of 13% (15% among films), against a bar of 10% and 69% for predicting no change", "least_change_taken_as_resolved": "17%"}}}, "atoms_in_the_cell": {"Al": 32, "Hf": 5, "O": 62, "Zr": 2}, "density_g_per_cm3": 4.289, "youngs_modulus_gpa": 159.786, "mean_coordination": 4.923, "mean_bond_length_angstrom": 1.881, "formation_energy_ev_per_atom": -3.324, "static_dielectric_constant": 11.628, "refractive_index": 1.759, "tauc_gap_ev": 5.917, "bulk_modulus_gpa": 140.334, "shear_modulus_gpa": 60.976, "electronic_dielectric_constant": 3.037, "hse06_gap_between_levels_at_gamma_ev": 5.72, "failures": [], "structure_from_the_learned_potential": {"cubic_cell_side_angstrom": 10.434, "positions_angstrom": {"Al": [[6.857, 9.889, 2.253], [9.237, 3.911, 8.834], [6.584, 4.849, 7.513], [6.168, 6.415, 10.427], [9.692, 9.385, 1.189], [0.078, 0.744, 9.096], [1.569, 5.521, 1.283], [4.912, 1.458, 3.469], [8.606, 7.024, 9.15], [4.258, 4.497, 2.723], [9.152, 3.64, 6.0], [3.473, 7.463, 7.388], [6.858, 3.881, 4.315], [3.097, 9.778, 5.771], [3.809, 4.545, 7.512], [7.578, 0.976, 4.975], [5.311, 0.699, 0.288], [0.294, 8.755, 7.096], [7.18, 6.711, 3.107], [10.152, 5.778, 3.94], [2.837, 9.887, 8.678], [2.587, 7.007, 3.66], [0.64, 7.936, 9.784], [1.364, 2.94, 7.551], [8.474, 1.741, 0.491], [8.405, 6.797, 6.052], [2.358, 4.229, 4.843], [5.806, 3.687, 10.404], [0.201, 0.832, 5.571], [4.693, 8.109, 1.874], [1.732, 5.232, 8.982], [5.562, 8.805, 9.6]], "Hf": [[9.901, 8.795, 3.968], [2.218, 0.123, 2.932], [8.605, 4.67, 1.389], [5.287, 1.366, 7.715], [5.242, 6.54, 5.255]], "O": [[2.876, 5.875, 2.33], [9.592, 7.898, 0.281], [4.038, 8.2, 5.768], [4.863, 6.061, 7.221], [1.61, 3.861, 0.748], [5.436, 3.152, 3.616], [0.031, 5.254, 2.143], [4.483, 3.963, 1.063], [7.776, 6.391, 7.623], [5.986, 10.427, 9.039], [0.916, 7.14, 4.069], [7.023, 0.809, 1.026], [8.56, 9.512, 2.494], [3.687, 0.464, 4.39], [0.94, 1.465, 3.935], [0.658, 9.35, 2.322], [2.507, 6.026, 7.666], [8.079, 2.713, 4.899], [9.585, 8.121, 5.905], [9.408, 2.708, 1.781], [10.154, 7.589, 8.326], [9.306, 5.365, 5.519], [2.641, 3.566, 6.45], [9.552, 0.282, 0.126], [4.072, 8.501, 8.695], [3.228, 5.797, 4.869], [4.251, 1.198, 1.848], [8.975, 7.098, 3.385], [6.459, 0.551, 3.647], [7.895, 4.849, 3.284], [5.351, 9.453, 0.888], [2.924, 3.438, 3.374], [0.682, 4.255, 4.317], [8.14, 3.815, 7.48], [1.267, 9.545, 9.56], [5.242, 3.442, 7.448], [6.99, 7.758, 9.61], [6.541, 0.93, 6.356], [3.554, 0.476, 9.935], [7.427, 3.31, 0.465], [7.218, 6.136, 1.337], [9.012, 5.349, 9.87], [3.56, 0.39, 7.182], [0.436, 4.304, 8.248], [1.35, 9.803, 5.042], [7.063, 7.284, 4.994], [9.137, 0.153, 4.886], [2.087, 8.727, 7.237], [6.125, 5.04, 9.342], [1.553, 1.756, 8.851], [6.42, 4.874, 5.683], [1.713, 1.441, 1.491], [9.344, 2.259, 9.373], [4.684, 7.085, 0.473], [5.147, 2.243, 9.754], [6.227, 8.239, 2.766], [2.993, 3.957, 9.012], [5.39, 5.842, 3.335], [0.067, 2.471, 6.372], [1.515, 6.464, 10.236], [10.405, 0.059, 7.36], [3.274, 8.494, 2.894]], "Zr": [[3.012, 2.386, 0.114], [0.809, 2.983, 2.574]]}}, "structure_relaxed_by_dft": {"cubic_cell_side_angstrom": 10.429, "positions_angstrom": {"Al": [[6.852, 9.889, 2.253], [9.226, 3.909, 8.832], [6.581, 4.853, 7.505], [6.166, 6.407, 10.414], [9.694, 9.383, 1.193], [0.073, 0.742, 9.091], [1.563, 5.517, 1.286], [4.908, 1.46, 3.474], [8.605, 7.022, 9.146], [4.254, 4.49, 2.722], [9.153, 3.641, 5.99], [3.477, 7.46, 7.379], [6.856, 3.881, 4.312], [3.095, 9.774, 5.767], [3.809, 4.545, 7.512], [7.572, 0.974, 4.976], [5.306, 0.698, 0.298], [0.3, 8.744, 7.091], [7.183, 6.708, 3.105], [10.144, 5.778, 3.933], [2.838, 9.877, 8.672], [2.586, 7.005, 3.657], [0.642, 7.929, 9.783], [1.358, 2.933, 7.543], [8.472, 1.737, 0.488], [8.405, 6.799, 6.052], [2.352, 4.228, 4.846], [5.8, 3.684, 10.393], [0.205, 0.829, 5.567], [4.704, 8.099, 1.886], [1.727, 5.233, 8.973], [5.55, 8.792, 9.616]], "Hf": [[9.899, 8.79, 3.965], [2.228, 0.125, 2.924], [8.595, 4.66, 1.388], [5.279, 1.362, 7.727], [5.245, 6.546, 5.246]], "O": [[2.875, 5.875, 2.327], [9.584, 7.904, 0.274], [4.049, 8.205, 5.763], [4.864, 6.06, 7.214], [1.608, 3.857, 0.756], [5.434, 3.153, 3.614], [0.025, 5.249, 2.143], [4.489, 3.967, 1.062], [7.773, 6.392, 7.62], [5.975, 10.418, 9.045], [0.915, 7.137, 4.062], [7.022, 0.816, 1.028], [8.559, 9.515, 2.495], [3.681, 0.472, 4.395], [0.942, 1.46, 3.936], [0.67, 9.346, 2.317], [2.508, 6.028, 7.664], [8.073, 2.711, 4.898], [9.59, 8.114, 5.9], [9.399, 2.704, 1.775], [10.159, 7.576, 8.32], [9.294, 5.364, 5.509], [2.635, 3.564, 6.45], [9.556, 0.285, 0.132], [4.073, 8.498, 8.687], [3.225, 5.794, 4.867], [4.247, 1.19, 1.854], [8.973, 7.096, 3.373], [6.449, 0.547, 3.651], [7.885, 4.849, 3.279], [5.359, 9.452, 0.906], [2.922, 3.44, 3.38], [0.676, 4.251, 4.317], [8.139, 3.819, 7.471], [1.27, 9.536, 9.552], [5.238, 3.44, 7.451], [6.992, 7.754, 9.609], [6.53, 0.938, 6.356], [3.547, 0.465, 9.937], [7.429, 3.307, 0.436], [7.204, 6.127, 1.335], [9.003, 5.349, 9.867], [3.553, 0.394, 7.182], [0.433, 4.296, 8.249], [1.354, 9.793, 5.037], [7.068, 7.279, 4.992], [9.13, 0.151, 4.888], [2.092, 8.722, 7.226], [6.12, 5.038, 9.329], [1.551, 1.755, 8.848], [6.41, 4.872, 5.676], [1.711, 1.442, 1.49], [9.335, 2.253, 9.357], [4.692, 7.111, 0.454], [5.132, 2.239, 9.755], [6.237, 8.236, 2.773], [2.99, 3.963, 9.012], [5.375, 5.845, 3.328], [0.065, 2.47, 6.363], [1.504, 6.453, 10.235], [10.41, 0.054, 7.354], [3.283, 8.488, 2.9]], "Zr": [[3.004, 2.381, 0.103], [0.805, 2.976, 2.579]]}}, "run_times": ["melt and quench on the learned potential PET-MAD-S 1.6 (with VASP's single points, to correct its pressure), 6 runs (96 to 104 atoms): 2,673 to 6,581 s each on 4 vCPUs (AMD EPYC, Intel Xeon).", "r²SCAN+rVV10 relaxation in VASP, 6 runs (96 to 104 atoms): 238 to 463 s each on 16 vCPUs (AMD EPYC, Intel Xeon).", "r²SCAN response to a field in VASP, 4 runs (96 to 101 atoms): 1,015 to 1,148 s each on 16 vCPUs (AMD EPYC).", "r²SCAN+rVV10 force constants in VASP, 4 runs (96 to 101 atoms): 435 to 530 s each on 16 vCPUs (AMD EPYC, Intel Xeon).", "r²SCAN+rVV10 elastic constants in VASP, 6 runs (96 to 104 atoms): 572 to 1,373 s each on 16 vCPUs (AMD EPYC, Intel Xeon).", "HSE06 levels in VASP, 4 runs (96 to 101 atoms): 77 to 168 s each on 16 vCPUs (AMD EPYC).", "r²SCAN optical spectrum in VASP, 4 runs (96 to 101 atoms): 394 to 507 s each on 16 vCPUs (AMD EPYC)."]}